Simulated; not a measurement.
{"formula": "Sr2Ga3Si2", "space_group": "C2/m", "property": "electric field gradients and quadrupole couplings", "method": {"name": "r²SCAN", "program": "dft", "known_error": "In our tests on 74 crystals, 83 quadrupole couplings of various elements lay typically 10% from the measured ones, and within 25% four times in five, though small ones can be far off."}, "notes": ["The gradients are for atoms at rest. Vzz is the tensor's principal value of largest size. A coupling is the size of eQVzz/h, for the isotope's tabulated quadrupole moment Q (Stone, IAEA, INDC(NDS)-0833, 2021). A site's number counts its element's sites in the structure's order."], "caution": "Some of these results are doubtful; see the notes after them.", "values": {"sites": {"Sr": {"Vzz_1e21_V_per_m2": -1.14, "asymmetry": 0.51, "isotope": "87Sr", "quadrupole_coupling_size_MHz": 8.43, "highest_NQR_line_MHz": 1.37}, "Ga1": {"Vzz_1e21_V_per_m2": -3.31, "asymmetry": 0.08, "Vzz_axis": "along c", "isotope": "69Ga", "quadrupole_coupling_size_MHz": 13.7, "highest_NQR_line_MHz": 6.85}, "Ga2": {"Vzz_1e21_V_per_m2": 4.53, "asymmetry": 0.98, "isotope": "69Ga", "quadrupole_coupling_size_MHz": 18.7, "highest_NQR_line_MHz": 10.8}, "Si": {"Vzz_1e21_V_per_m2": 1.51, "asymmetry": 0.08}}}, "structure": {"cell": {"a": 12.076, "b": 4.096, "c": 6.705, "beta": 99.31}, "sites": [["Sr", "4i", 0.3356, 0, 0.2709], ["Ga", "2a", 0, 0, 0], ["Ga", "4i", 0.3739, 0, 0.7984], ["Si", "4i", 0.0605, 0, 0.3774]], "relaxed_in": "r²SCAN", "starting_structure": "a calculated one from the Alexandria database"}, "ground_state": {"method": "r²SCAN", "program": "dft", "energy_above_hull_meV_per_atom": 128, "magnetic_order": "none"}, "notes_on_the_results": {"notes": ["By Löwdin's projections, Ga1's p orbital along the axis of Vzz holds 0.69 electrons, and the two across it 0.70 each on average; Ga2's p orbital along the axis of Vzz holds 0.66 electrons, and the two across it 0.72 each on average. These counts move charge from anions to cations, so they compare only between sites with like neighbours, and to about 0.03 electron. In our tests an imbalance of under 0.2 electron followed the gradient poorly.", "At Sr and Si, a coarser mesh of k-points may change the gradient by up to a quarter, or by 0.04 × 10²¹ V/m² where it is small.", "Where the asymmetry is near 1, Vzz's sign and axis say little."]}, "run_times": {"this_property": ["r²SCAN single point with electric field gradients, 2 runs (7 atoms): 15 s (1,280 k-points) and 19 s (2,646 k-points) on 16 vCPUs (AMD EPYC).", "r²SCAN single point (7 atoms, 576 k-points): 9 s on 16 vCPUs (AMD EPYC).", "Together these used 11 vCPU-minutes."]}}